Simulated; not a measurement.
{"formula": "Ge3Se2S", "space_group": "C2/m", "property": "surface energy and work function", "of": {"face": "(0 0 1)", "terminations": ["2 Ge, with SeS2 at 1.52 Å beneath it as cut", "Ge, with 3 Se at 1.57 Å beneath it as cut"]}, "method": {"name": "r²SCAN on a slab", "program": "dft", "known_error": "In our r²SCAN tests, work functions were 0.2 eV too low on average and up to 0.7 (37 faces of 16 crystals), and five elements' mean surface energies within 21% of measurement; compounds' are untested."}, "notes": ["The surface stress is rough: in our test on one face of a metal, it went from 0.8 to 1.9 N/m with the mesh and the thickness.", "The cut parts a slightly buckled plane of atoms, and a face that ends in the whole plane can have very different values.", "The cut breaks 17.5 Ge–Se (2.82 to 2.84 Å) and 5.0 Ge–S (2.83 Å) bonds per nm², for the two new faces together.", "The slab's two sides differ, so its energy and stress are their means, and any pair of numbers is in the order of the terminations.", "The slab is bare and stoichiometric. A learned potential (PET-OMat) chose its cut and starting positions, from which r²SCAN relaxed it, with its middle held. A reconstruction may have been missed, and no other thickness was tried."], "caution": "Some of these results are doubtful; see the notes after them.", "structure": {"cell": {"a": 6.788, "b": 11.805, "c": 6.798, "beta": 109.53}, "sites": [["Ge", "4i", 0.2469, 0, 0.7544], ["Ge", "8j", 0.2504, 0.1699, 0.2622], ["Se", "2a", 0, 0, 0], ["Se", "2d", 0, 0.5, 0.5], ["Se", "4g", 0, 0.3372, 0], ["S", "4h", 0, 0.172, 0.5]], "relaxed_in": "r²SCAN", "starting_structure": "a calculated one from the Alexandria database", "slab": {"atoms": 24, "thickness_A": 12.8, "surface_cell": {"a": 6.79, "b": 6.81, "gamma": 60.1}}}, "values": {"mean_surface_energy_J_per_m2": null, "work_function_eV": null, "mean_tensile_surface_stress_averaged_over_directions_N_per_m": 0.4, "outer_atoms_move_out_from_slab_middle_A": [{"Ge": -0.16}, {"Ge": -0.26}]}, "ground_state": {"method": "r²SCAN", "program": "dft", "energy_above_hull_meV_per_atom": 128, "magnetic_order": "none"}, "notes_on_the_results": {"notes": ["Relaxed in a learned potential, the crystal would itself distort in this face's cell. That may have lowered the surface energy by up to 0.04 J/m², so it isn't given as a value. The slab's free planes may have distorted too, so its other values are less sure.", "The crystal has next to no gap, but the slab has one of 0.49 eV, and its Fermi level is taken at the middle of that. So its levels are unreliable, and aren't given as values.", "The atoms of so soft a crystal can stay where the learned potential left them, with forces under the limit, so the outer atoms' moves are unsure.", "Another cut of this face, which the learned potential puts about as low or lower, wasn't calculated to the end or failed a check.", "The remaining notes are on the crystal's structure and ground state.", "The ground state's bands, in r²SCAN, touch or overlap only slightly, and that functional can close a real gap."]}, "run_times": {"this_property": ["The learned potential PET-OMat, first guess at the structure, which DFT may not use (12 atoms): 11 s on 4 vCPUs (AMD EPYC).", "The learned potential PET-OMat, screening and relaxations of candidate slabs, 3 runs (at most 112 atoms): from 82 s (1 face) to 7.4 min (17 faces) on 16 vCPUs (AMD EPYC), summing to 11 min.", "r²SCAN relaxation in a fixed cell, 4 runs (cell with vacuum): from 36 s (24 atoms, 36 k-points, 5 steps) to 89 s (48 atoms, 20 k-points, 5 steps) on 16 vCPUs (AMD EPYC), summing to 3.9 min.", "r²SCAN single point, 7 runs: from 21 s (12 atoms, 704 k-points) to 89 s (48 atoms, 35 k-points, cell with vacuum) on 16 vCPUs (AMD EPYC), summing to 6.0 min.", "r²SCAN single point with band energies, 4 runs (cell with vacuum): from 47 s (24 atoms, 64 k-points, bands at 13 k-points) to 1.8 min (48 atoms, 35 k-points, bands at 17 k-points) on 16 vCPUs (AMD EPYC), summing to 5.2 min.", "Together these used 7.0 vCPU-hours.", "These runs were for 4 cuts of its faces together."]}}